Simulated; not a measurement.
{"formula": "Na2CoF4", "space_group": "Pbam", "property": "Bader charges", "method": {"name": "r²SCAN+U (U = 2.3 eV on Co), with Bader's analysis of the density", "program": "our DFT code", "known_error": "In our tests on over 100 crystals, our DFT code's and VASP's mean charges of an element differed by 0.01 e in the median, and by about 0.3 e at most, in perchlorates, where our DFT code's match a calculation with all the electrons."}, "notes": ["A Bader charge is not an oxidation state: in a salt it's usually smaller, and in an alloy it also counts how the atoms share the space.", "Our own script averages the atoms' charges, and gives any maximum of the density on a bond between two like atoms of a non-metal or metalloid to those atoms.", "The remaining notes are on the crystal's structure and ground state.", "In our tests on five chlorides and bromides, the gap in r²SCAN with a U was up to 1.5 eV too narrow. We have tested no fluoride, whose gap may be several eV too narrow.", "r²SCAN+U can choose the wrong magnetic order, or give one to a crystal that really has none."], "caution": "The crystal's structure or ground state is in some doubt; see the notes after the results.", "values": {"mean_charges_e": {"Na": 0.9, "Co": 1.52, "F": -0.83}, "mean_basin_volumes_Å3": {"Na": 8.0, "Co": 9.4, "F": 14.6}}, "structure": {"cell": {"a": 5.561, "b": 9.491, "c": 3.185}, "sites": [["Na", "4g", 0.0696, 0.319, 0], ["Co", "2b", 0, 0, 0.5], ["F", "4g", 0.2304, 0.0436, 0], ["F", "4h", 0.1369, 0.8051, 0.5]], "relaxed_in": "r²SCAN+U (U = 2.3 eV on Co)", "starting_structure": "a guess, made by putting other elements into another crystal's structure, and relaxing or resizing it with learned potentials"}, "ground_state": {"method": "r²SCAN+U", "program": "our DFT code", "energy_above_hull_meV_per_atom": 0, "magnetic_order": "antiferromagnetic", "kind_of_order_is_decided_in_this_method": false}, "notes_on_the_results": {"notes": ["The remaining notes are on the crystal's structure and ground state.", "The magnetic order is undecided, since the lowest states are too close to rank with confidence."]}, "run_times": {"this_property": ["Our DFT code, r²SCAN+U single point with Bader charges (14 atoms, 216 k-points, spin-polarised): 29 s on 16 vCPUs (Intel Xeon)."]}}